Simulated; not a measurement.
{"formula": "Ba2Pt3AgSi4", "space_group": "P-4m2", "property": "optical response and colour of a metal", "method": {"name": "r²SCAN", "program": "dft", "known_error": "In our tests on 21 metals, its reflectance near 633 nm missed the measured one by 4 percentage points in the median, but by 19 to 28 in copper, TiN and AuAl₂, and in an earlier test by 38 in VN."}, "notes": ["The spectrum is that of independent particles, without local fields or spin–orbit coupling. The free electrons' damping isn't calculated, but taken as 0.1 eV. The transitions between bands are smeared by 0.1 eV, and their lifetimes, which would smooth peaks and dips, are left out.", "A reflectance is a flat surface's at normal incidence, and the colour is that of its mirror reflection in daylight. They and ε are means over polarisations. The film is free-standing and has that mean ε, and the sunlight is AM1.5G. The sphere is far smaller than the wavelength, and a value for a range is a mean over photon energy.", "The lowest plasmon is taken as the first energy at which ε₁ rises through zero with an ε₂ under 2, or under 5 if that zero is sharp. The strongest peak of energy loss can lie far higher. Over 8 eV ε₁ often grazes zero, so the plasmon can be many eV wide, and another zero could have counted. Its energy hasn't been tested against measurement."], "structure": {"cell": {"a": 4.447, "c": 10.12}, "sites": [["Ba", "2g", 0, 0.5, 0.2542], ["Pt", "1a", 0, 0, 0], ["Pt", "2g", 0, 0.5, 0.614], ["Ag", "1b", 0.5, 0.5, 0], ["Si", "1c", 0.5, 0.5, 0.5], ["Si", "1d", 0, 0, 0.5], ["Si", "2g", 0, 0.5, 0.8701]], "relaxed_in": "r²SCAN", "starting_structure": "a guess, made by putting other elements into a known structure and scaling its cell"}, "values": {"unscreened_plasma_energy_of_free_electrons_eV": 4.2, "least_unscreened_plasma_energy_over_polarisations_eV": 2.79, "polarisation_of_plasmon_and_onset": "across c", "lowest_plasmon_eV": 12.5, "interband_onset_eV": null, "reflectance_percent": {"450 nm": 43, "550 nm": 56, "633 nm": 62, "650 nm": 63}, "permittivity_at_633_nm": {"ε1": -8.0, "ε2": 12}, "interband_ε2": {"0.5 eV": 65, "0.75 eV": 51, "1 eV": 33, "1.25 eV": 22, "1.5 eV": 20, "2 eV": 12, "3 eV": 6.8, "5 eV": 6.6}, "plasmonic_quality_−ε1/ε2_at_633_nm": 0.64, "colour_CIELAB": {"L*": 80, "a*": 0, "b*": 13, "C*": 13}, "sunlight_absorbed_by_an_opaque_piece_percent": 39, "daylight_through_a_10_nm_film_percent": 39, "width_of_hyperbolic_range_eV": 0.0, "absorption_of_a_small_sphere_in_water_um2_per_um3": {"400 to 700 nm": 29, "700 to 1350 nm": 5.8}, "mean_interband_ε2_from_800_to_2500_nm": 36}, "ground_state": {"method": "r²SCAN", "program": "dft", "energy_above_hull_meV_per_atom": 149, "magnetic_order": "none"}, "notes_on_the_results": {"notes": ["The free electrons' plasma energy is 4.20 eV (4.7 across c and 2.8 along c). The plasmon is given for light polarised across c, where the crystal conducts best. That polarisation's ε₁ first rises through zero at 3.36 eV, but with an ε₂ of 6.5 that is too damped to count as a plasmon. The lowest zero that is sharp, or has little loss, is the plasmon at 12.50 eV. By axis, the lowest plasmons are: none under 8 eV (a zero at 3.36 eV is too damped) across c and 2.98 eV along c.", "Up to 8 eV, the mean ε₂ of the transitions between bands has a local peak of 7.5 at 4.5 eV. For light polarised across c, the ε₂ of the transitions between bands is already over 1 at 0.3 eV, the lowest energy that is looked at, so no onset is given. A clear window, in which it stays under 1 just above the plasmon, is looked for only where the plasmon lies under 5 eV.", "At 633 nm, by axis, ε is −5.5 + 13i across c and −13 + 12i along c. Depending on the polarisation, it reflects 57% across c and 72% along c, a contrast of 15 points.", "Between 0.5 and 5 eV, a small sphere of it in water absorbs with its most prominent peak at 2.80 eV, where its cross-section for each volume is 45 μm² per μm³ and ε is −2.2 + 3.8i for the polarisation that absorbs most. The sphere's plasmon needs ε₁ near −3.5 and a small ε₂.", "From 6.66 eV to 7.34 eV, ε₁ is negative for one polarisation and positive for another, and that is the widest of several such stretches. But to count as hyperbolic it has to be larger in size than ε₂ in both, and no such range is 0.05 eV wide. Within that stretch it comes nearest at 6.84 eV, where ε is −0.60 + 5.9i across c and 0.34 + 5.2i along c."]}, "run_times": {"this_property": ["r²SCAN single point with independent-particle optics (10 atoms, 294 k-points, 147-point k-mesh for the optics, 141 bands, k·p interpolation between the k-points): 92 s on 4 vCPUs (AMD EPYC)."]}}